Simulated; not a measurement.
{"fragment": "Al(CH3CH(CH2)CH3)2(EtCp)", "formula": "AlC15H27", "abbreviations": {"CH3CH(CH2)CH3": "isobutyl, C4H9", "EtCp": "ethylcyclopentadienyl, C7H9"}, "face": "CoAl(110)", "about": "Part of a network of reactions for the thermal atomic layer deposition of CoAl on itself. The slab was cut from the crystal at rev-vdW-DF2's lattice (a = 2.839 Å), and is 6.2 Å thick, with its lowest 50% of atoms held and Al and Co outermost. It's the face that NiAl and RhAl have lowest in rev-vdW-DF2, and its surface energy is 5% above that of CoAl's own lowest, (210), at the middle of the film's range of chemical potentials. In rev-vdW-DF2's tests of this slab with Cl, CO and an adatom, a finer k-mesh than the energies' moved an energy of adsorption by up to 0.02 eV (0.8%), a wider cell (where the site was the same) by 0.006 eV (0.3%), and more held layers by 0.04 eV (1.9%), where the percentages are of those energies' mean size. The clean slab has no moment in rev-vdW-DF2, but r²SCAN+rVV10 has a magnetic state that is 41 meV an atom lower, which isn't used.", "method": "Plane-wave PAW DFT. rev-vdW-DF2 made the structures and vibrations, from starts that learned potentials proposed, and r²SCAN+rVV10, optB88-vdW and RPBE are single points on those structures. optB88-vdW is close kin to rev-vdW-DF2, so their agreement shows little, and RPBE has no dispersion, so it binds large fragments too weakly. A star marks what is adsorbed. Each fragment is alone in its cell on a clean face, where a film that grows is crowded and rough. Energies are electronic, with no zero-point energy unless they say so. The slab is Al56Co56, with its lowest 56 atoms held, in a cell of 1.60 nm² by 25 Å, with a dipole correction. Its k-mesh is 2×2 shifted for structures and 2×2 shifted for energies, which are extrapolated from a Gaussian smearing of 0.2 eV. Each energy had a search for lower electronic states. rev-vdW-DF2's also tested for a magnet, and the other methods have spin only where it found one. Free molecules and solids were relaxed in rev-vdW-DF2 too, in cells and meshes of their own, and each method has one cutoff for them and the slab. Atoms count as bonded within 1.22 times the sum of their covalent radii plus 0.1 Å, and hollows of different stacking aren't told apart. Wavenumbers are with the slab held still, so by the reduced mass the stretch of a bond to one of its atoms is too low, by up to about half where that atom is much the lighter.", "search": "The learned potential PET-MAD relaxed 112 starts, which were made by docking it at random sites. It then tried 96 changes to the lowest. Another learned potential relaxed 144 more starts. DFT relaxed 6 of the proposed structures. Its state came from none of those searches' starts, but from a second search or a saddle's descent.", "known_errors": ["Against 9 binding energies of H, O and small molecules on Ru, Rh and Ir, derived from measurements, the mean absolute error was 0.33 eV (29% of the mean size) in rev-vdW-DF2, 0.49 (43%) in r²SCAN+rVV10, 0.33 (29%) in optB88-vdW and 0.29 (25%) in RPBE. In rev-vdW-DF2, all of them were too strong. RPBE's error is mostly that of NH₃ and two alkanes, which it binds too weakly or not at all. In rev-vdW-DF2, 7 differences between them of over 0.2 eV (0.61 on average) were 25% off, and 100% had the right sign. So rev-vdW-DF2 missed our pass mark (0.2 eV and 25%, with differences under 50% off and 85% right in sign). Trends between faces are barely tested. No measured case had a halogen, a precursor or a large ligand, or was on Mo or a compound.", "In all 26 whole reactions that were checked against tabulated enthalpies (of metal halides, carbonyls and RuO₄), all four methods put the way from the gaseous precursor to the film too far uphill, by a mean 1.6 to 1.9 eV a molecule (47% to 57% of the mean size). Their spread doesn't show this error, and how it's shared among the steps is unknown.", "A random 75 early fragments were searched again, about three times as hard and from another seed. In rev-vdW-DF2 that found a state over 0.1 eV lower (3% of a mean formation energy) in 6 of them, by at most 0.8 eV. The larger ones among them had had about 50 to 65 starts on PET-MAD, where later ones have 112."], "first_starts_that_became_something_else_on_PET-MAD": {"Al(CH3CH(CH2)CH3)2* + (EtCp)*": 11, "Al(CH3CH(CH2)CH3)(EtCp)* + CH3CH(CH2)CH3*": 2, "Al(cyclo[C(CH2CH3)CHCCHCH])(CH3CH(CH2)CH3)2* + H*": 1, "Al(CH3CH(CH2)CH3)2* + cyclo[C(CH2CH3)CHCCHCH]* + H*": 1, "others": 1}, "adsorption_energy_eV": {"reaction": "Al(CH3CH(CH2)CH3)2(EtCp)(g) → Al(CH3CH(CH2)CH3)2(EtCp)*", "rev-vdW-DF2": -3.3, "r²SCAN+rVV10": -3.84, "optB88-vdW": -3.07, "RPBE": -0.25, "range": "3.59 eV, 137% of their mean size (0.77 eV without RPBE)", "signs": "agree"}, "formation_energy_eV": {"reaction": "Al(solid) + 15 CH4(g) → Al(CH3CH(CH2)CH3)2(EtCp)* + 16.5 H2(g)", "rev-vdW-DF2": 8.74, "r²SCAN+rVV10": 9.71, "optB88-vdW": 8.75, "RPBE": 14.23, "range": "5.49 eV, 53% of their mean size (0.97 eV without RPBE)", "signs": "agree"}, "desorption": {"about": "Whole, by detailed balance with an ideal gas, assuming that every collision sticks with no barrier, on 15 sites a nm². It may react sooner. The adsorbate's atoms vibrate harmonically on a rigid slab, with imaginary modes and those under 50 cm⁻¹ raised to that, which understates the entropy of what is loosely bound.", "°C": [200, 300, 400], "rev-vdW-DF2_zero_point_change_on_adsorbing_eV": -0.11, "free_energy_of_adsorption_at_10_Pa_eV": {"rev-vdW-DF2": [-1.68, -1.32, -0.97], "r²SCAN+rVV10": [-2.22, -1.86, -1.5], "optB88-vdW": [-1.45, -1.08, -0.73]}, "log10_rate_constant_per_s": {"rev-vdW-DF2": [-14.2, -8.0, -3.6], "r²SCAN+rVV10": [-19.9, -12.7, -7.6], "optB88-vdW": [-11.7, -5.9, -1.8], "range": [8.2, 6.8, 5.8]}, "unbound_at_this_structure_or_too_weakly_bound_for_a_rate_in": ["RPBE"]}, "in_rev-vdW-DF2": {"bonded": "Al to 2 Al and 2 Co; C to 1 Co (×3); H to 1 Co; C to 1 Al; C to 1 Al and 1 Co (×2)", "bonds_to_the_slab_Å": {"Al1–Co(s)": [2.33, 2.62], "Al1–Al(s)": [2.57, 3.01], "C15–Co(s)": [2.1], "H19–Co(s)": [1.74], "C35–Co(s)": [2.1], "C36–Al(s)": [2.28], "C38–Co(s)": [2.06], "C40–Co(s)": [2.08], "C40–Al(s)": [2.45], "C42–Co(s)": [2.08], "C42–Al(s)": [2.47]}, "own_bonds_Å": {"Al1–C2": 1.99, "C2–C5": 1.54, "C5–C7": 1.53, "C5–C11": 1.53, "Al1–C15": 2.54, "C15–C18": 1.56, "C18–H19": 1.16, "C18–C20": 1.53, "C18–C24": 1.53, "C28–C32": 1.52, "C32–C35": 1.52, "Al1–C36": 2.2, "C35–C36": 1.53, "C36–C38": 1.52, "C38–C40": 1.45, "C35–C42": 1.45, "C40–C42": 1.5}, "bader_charge_e": -0.67, "bader_charges_e": {"Al1": 1.93, "C2": -0.65, "C5": 0.08, "C7": 0.03, "C11": 0.02, "C15": -0.32, "C18": 0.06, "C20": 0.02, "C24": 0.01, "C28": 0.02, "C32": 0.05, "C35": -0.15, "C36": -0.7, "C38": -0.2, "C40": -0.27, "C42": -0.26}, "work_function_eV": {"clean": 5.01, "with_it": 4.11}, "d_band_centre_of_the_bonded_atoms_when_clean_eV": -0.72, "largest_move_of_a_slab_atom_Å": 0.26, "wavenumbers_cm-1": "43 54 55 83 85 89 101 110 120 123 133 146 159 178 185 204 215 234 244 247 254 260 279 282 311 318 353 358 366 377 398 400 426 445 518 525 562 585 614 626 646 724 747 790 805 808 832 841 855 893 899 916 929 933 935 939 948 958 967 1000 1007 1035 1037 1041 1044 1048 1084 1107 1137 1140 1150 1152 1156 1171 1185 1238 1252 1266 1278 1297 1302 1305 1328 1337 1337 1342 1344 1361 1362 1366 1382 1415 1419 1422 1425 1425 1427 1433 1436 1445 1447 1449 2343 2672 2831 2839 2848 2864 2878 2885 2902 2907 2915 2918 2923 2931 2959 2960 2973 2977 2980 2985 2988 2994 2996 3007 3018 3028 3060", "poses_and_their_eV_above_it_on_the_structures_mesh": [["Al to 2 Al and 2 Co; C to 1 Co (×3); H to 1 Co; C to 1 Al; C to 1 Al and 1 Co (×2)", 0.0], ["Al to 2 Al and 2 Co; H to 1 Co; C to 1 Al and 1 Co (×2); C to 1 Co (×2); C to 1 Al", 0.2], ["Al to 1 Al and 1 Co; C to 1 Co (×2); C to 1 Al and 1 Co (×3); C to 1 Al", 0.31], ["Al to 2 Al and 2 Co; H to 1 Co; C to 1 Al and 1 Co (×2); C to 1 Co (×2); C to 1 Al", 0.31], ["Al to 1 Al and 2 Co; C to 1 Al and 1 Co (×2); C to 1 Co (×2); C to 1 Al", 0.38]], "structure_Å": "Al1 0.00 0.00 1.83; C2 -0.01 -0.92 3.60; H3 -1.08 -0.93 3.86; H4 0.48 -0.29 4.36; C5 0.54 -2.35 3.68; H6 0.19 -2.92 2.80; C7 0.01 -3.08 4.92; H8 0.38 -4.12 4.97; H9 0.33 -2.57 5.84; H10 -1.09 -3.11 4.92; C11 2.07 -2.38 3.67; H12 2.45 -3.41 3.74; H13 2.48 -1.96 2.73; H14 2.48 -1.80 4.51; C15 2.23 1.18 2.05; H16 2.38 0.19 2.53; H17 1.39 1.65 2.61; C18 3.48 2.02 2.47; H19 4.09 2.45 1.59; C20 3.11 3.27 3.27; H21 4.01 3.84 3.54; H22 2.45 3.94 2.71; H23 2.60 2.98 4.21; C24 4.49 1.17 3.23; H25 4.78 0.27 2.67; H26 5.41 1.74 3.45; H27 4.05 0.84 4.19; C28 -4.86 1.13 2.82; H29 -5.23 2.15 2.99; H30 -5.32 0.47 3.58; H31 -5.28 0.78 1.84; C32 -3.35 1.03 2.85; H33 -3.01 1.23 3.89; H34 -3.05 -0.02 2.65; C35 -2.55 1.98 1.96; C36 -1.04 1.91 2.17; H37 -0.84 1.70 3.25; C38 -0.55 3.32 1.87; H39 0.35 3.66 2.38; C40 -1.69 4.21 1.80; H41 -1.68 5.18 2.31; C42 -2.93 3.37 1.82; H43 -3.83 3.77 2.30; Al(s) -0.69 1.60 -0.06; Al(s) 1.62 -1.69 -0.06; Co(s) -0.69 -0.88 -0.22; Co(s) 1.73 0.82 0.04; Co(s) 3.92 2.42 -0.14; Co(s) -3.04 2.43 -0.03; Co(s) -0.74 4.05 -0.05; Al(s) -3.06 4.94 -0.09"}, "notes_on_the_results": {"doubts": ["It has a ring that lies on the slab, and holds its Al by only one carbon, so it's well on the way to splitting."]}, "run_times": ["a search for a fragment's poses with the learned potential PET-MAD (155 atoms): 1,753 s on 16 vCPUs (AMD EPYC).", "relaxations with a learned potential, and not DFT (155 atoms): 40 s on one shared H100.", "rev-vdW-DF2 relaxation of a slab, 7 runs (112 to 155 atoms): 90 to 2,019 s each on 16 vCPUs (AMD EPYC, AMD EPYC 9755, Intel Xeon).", "rev-vdW-DF2 single point on a slab, with a search for lower electronic states, 3 runs (112 to 155 atoms): 39 to 1,366 s each on 16 vCPUs (AMD EPYC, AMD EPYC 9755).", "r²SCAN+rVV10 single point on a slab, with a search for lower electronic states, 2 runs (112 to 155 atoms): 229 to 606 s each on 16 vCPUs (AMD EPYC, AMD EPYC 9755).", "optB88-vdW single point on a slab, with a search for lower electronic states, 2 runs (112 to 155 atoms): 59 to 183 s each on 16 vCPUs (AMD EPYC, AMD EPYC 9755).", "RPBE single point on a slab, with a search for lower electronic states, 2 runs (112 to 155 atoms): 37 to 89 s each on 16 vCPUs (AMD EPYC, Intel Xeon Platinum 8488C).", "rev-vdW-DF2 force constants of an adsorbate by finite differences in the DFT code, 8 runs (155 atoms): 1,554 to 2,313 s each on 16 vCPUs (AMD EPYC 9755)."]}